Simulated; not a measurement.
{"formula": "Cs2Ba2(CO3)3", "space_group": "I2_13", "property": "spin–orbit splittings at the band edges", "method": {"name": "r²SCAN with spin–orbit coupling", "program": "dft", "known_error": "In our tests on 11 semiconductors with no atom heavier than tellurium, r²SCAN's split-off energies were typically 5% under the measured ones (in Carrier and Wei, arXiv:cond-mat/0403409), while its gaps are usually too narrow, and its spin splittings have had only one test against measurement (Sakano et al., arXiv:1205.3005)."}, "notes": ["The bands, and so the gap, were made self-consistent with spin–orbit coupling, with no atom moved.", "Coordinates of k are in the reciprocal axes of the conventional cell.", "The remaining notes are on the crystal's structure and ground state.", "The gap in r²SCAN is typically 20 to 30% too narrow, by our tests."], "structure": {"cell": {"a": 10.364}, "sites": [["Cs", "8a", 0.0594, 0.0594, 0.0594], ["Ba", "8a", 0.2902, 0.2902, 0.2902], ["C", "12b", 0.4103, 0, 0.25], ["O", "12b", 0.2851, 0, 0.25], ["O", "24c", 0.0283, 0.1065, 0.7672]], "relaxed_in": "r²SCAN", "starting_structure": "a calculated one from the Materials Project"}, "values": {"r²SCAN_gap_without_the_coupling_eV": 5.15, "r²SCAN_gap_with_the_coupling_eV": 5.15, "valence_top_at": "near k = (0.96, 0.04, 0)", "conduction_bottom_at": "near k = (0.96, 0.04, 0)", "valence_spin_splitting_meV": 0, "conduction_spin_splitting_meV": 4}, "ground_state": {"method": "r²SCAN", "program": "dft", "energy_above_hull_meV_per_atom": 0, "magnetic_order": "none"}, "notes_on_the_results": {"notes": ["Without the coupling, neither edge is a threefold level that lies clear of the other bands, so no split-off energy is given.", "Spins at the valence edge: the band's two branches lie within 1 meV of each other. At H the level is fourfold, or nearly, so no one linear coefficient describes it.", "Spins at the conduction edge: the band's two branches lie 4.2 meV apart. The edge lies 0.036 Å⁻¹ from H, where time reversal makes them meet, and 7.0 meV lower than the band there. That is more than the splitting, so the edge has been moved by something else, and no linear coefficient describes it. Close to H the band's branches part by 2αk, with α of 0.23 eV Å in every direction, which doesn't count as the edge's."]}, "run_times": {"this_property": ["r²SCAN+SOC single point with band energies (32 atoms, 3×3×3 k-mesh, with a search for the band edges over many further k-points): 79 s on 16 vCPUs (AMD EPYC)."]}}